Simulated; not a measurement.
{"formula": "RhSi", "space_group": "P2_1/c", "property": "relaxed structure and ground state", "method": {"name": "r²SCAN0", "program": "dft", "in_general": "The crystal is relaxed with density functional theory in a plane-wave PAW code, using r²SCAN0, a hybrid of r²SCAN with a quarter of exact exchange, with spin. DFT starts from a learned potential's guess (PET-MAD or PET-OMat) where that lies near the starting structure, and from the starting structure too where the guess goes far. A few collinear magnetic orders are tried wherever a moment survives, and the relaxation keeps the starting symmetry unless such an order lowers it. All this is at 0 K, for perfectly ordered crystals, without zero-point energy, spin–orbit coupling, a Hubbard U or long-range dispersion forces. Here r²SCAN relaxes each crystal first and searches its magnetic orders. r²SCAN0 then relaxes it again on a coarser k-mesh, and its energy is corrected to the usual mesh by the change that r²SCAN shows between the two. In HSE06, where we tested it, that leaves an error of about 2 meV per atom in an insulator, and up to 20 in a metal. Where both functionals give a crystal no moments and a gap of over 0.15 eV, and r²SCAN shows that the coarser mesh displaces its structure, that is corrected in the same way."}, "caution": "Some of these results are doubtful; see the notes after them.", "structure": {"cell": {"a": 4.544, "b": 4.528, "c": 5.499, "beta": 115.58}, "sites": [["Rh", "4e", 0.2008, 0.1448, 0.3838], ["Si", "4e", 0.2892, 0.6465, 0.562]], "relaxed_in": "r²SCAN0", "starting_structure": "a measured one from the Crystallography Open Database", "before_relaxation": {"space_group": "P2_1/c", "cell": {"a": 4.588, "b": 4.568, "c": 5.535, "beta": 115.92}, "sites": [["Rh", "4e", 0.1994, 0.1499, 0.3994], ["Si", "4e", 0.303, 0.638, 0.606]]}}, "values": {"volume_Å3_per_atom": 12.76, "density_g_per_cm3": 8.52, "formation_energy_eV_per_atom": -1.117, "band_gap_eV": 0.32, "least_direct_gap_eV": 1.51, "magnetic_order": "none"}, "measured": ["Measured at an unlisted temperature: a = 4.588 Å, b = 4.568 Å, c = 5.535 Å and β = 115.92° (Schellenberg et al., Journal of the Less-Common Metals 109, 261, 1985; COD 1540903). The relaxed volume is 2.2% smaller. In the measured cell, the relaxed fractional coordinates put every atom within 0.23 Å of its measured place."], "notes_on_the_results": {"notes": ["Relaxed RhSi: space group P2_1/c, 8 atoms in the primitive cell, 12.76 Å³ per atom, 8.52 g/cm³", "Neighbours: Rh has 7 Si (6 at 2.38 to 2.55 and 1 at 2.93 Å) and 6 Rh at 2.78 to 2.95 Å. Si has 7 Rh (6 at 2.38 to 2.55 and 1 at 2.93 Å) and 4 Si (1 at 2.65, 1 at 2.75 and 2 at 2.90 Å).", "DFT ends in this structure both from the starting structure and from a learned potential's guess. Those two relaxations were in r²SCAN, from whose result r²SCAN0 went on.", "Formation energy: −1.117 eV per atom, from fcc Rh (space group Fm-3m) and Si (space group Fd-3m).", "Magnetism: no moments. No lower state with moments came from a search in r²SCAN, or from a start with high spins in r²SCAN0.", "r²SCAN had relaxed the crystal to 13.19 Å³ per atom.", "Band gap (r²SCAN0): 0.32 eV, indirect, from a point near k = (0.22, 0, −0.58) to a point near k = (0.2, 0, −0.08). The least direct gap is 1.51 eV, at a point near k = (0.34, 0, 0.11). Here k is in the reciprocal axes of the conventional cell. On this structure r²SCAN has no gap. r²SCAN0 is meant for wide gaps. In our tests, those that it put under 5 eV were 0.8 eV too wide on average."], "on_the_method": {"caveats": ["Here k is in the reciprocal axes of the conventional cell. On this structure r²SCAN has no gap. r²SCAN0 is meant for wide gaps. In our tests, those that it put under 5 eV were 0.8 eV too wide on average."]}}, "run_times": {"this_calculation": ["r²SCAN single point, 6 runs (8 atoms): from 5 s (126 k-points) to 17 s (336 k-points, spin-polarised, light settings) on 4 vCPUs (AMD EPYC), summing to 62 s.", "r²SCAN single point, 2 runs (8 atoms, 864 k-points): 7 to 8 s each on 16 vCPUs (AMD EPYC).", "r²SCAN relaxation (8 atoms, 350 k-points, 6 steps): 9 s on 16 vCPUs (AMD EPYC).", "r²SCAN relaxation (8 atoms, 150 k-points, 6 steps): 14 s on 4 vCPUs (AMD EPYC).", "r²SCAN0 single point, 3 runs (8 atoms): from 21 s (126 k-points) to 2.0 min (126 k-points, spin-polarised) on 16 vCPUs (Intel Xeon), summing to 2.8 min.", "r²SCAN0 single point (8 atoms, 126 k-points, spin-polarised): 1.9 min on 16 vCPUs (AMD EPYC).", "r²SCAN0 relaxation (8 atoms, 126 k-points, 6 steps): 38 s on 16 vCPUs (AMD EPYC).", "r²SCAN single point with band energies, 2 runs (8 atoms, 420 k-points): 8 s (bands at 574 k-points) and 24 s (bands at 2,099 k-points) on 16 vCPUs.", "r²SCAN single point with band energies (8 atoms, 420 k-points, bands at 26 k-points): 9 s on 4 vCPUs (AMD EPYC).", "r²SCAN0 single point with band energies (8 atoms, 160 k-points, bands at 7 k-points): 31 s on 16 vCPUs (Intel Xeon).", "Together these used 1.9 vCPU-hours."]}}